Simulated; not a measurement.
{"formula": "La2Rh3Ir2B4", "space_group": "Fmmm", "property": "Mössbauer parameters", "of": {"nucleus": "193Ir"}, "method": {"name": "r²SCAN", "program": "dft", "known_error": "These runs use's own PAW data, which differ from the ground state's."}, "notes": ["Spin–orbit coupling is left out, which can move the gradients at and beside Ir. In our tests it moved some heavy elements' by next to nothing, and Bi's in Bi₂Se₃ by over half."], "structure": {"cell": {"a": 5.553, "b": 10.039, "c": 11.329}, "sites": [["La", "8i", 0, 0, 0.3571], ["Rh", "4a", 0, 0, 0], ["Rh", "8f", 0.25, 0.25, 0.25], ["Ir", "8e", 0.25, 0.25, 0], ["B", "16m", 0, 0.1632, 0.1287]], "relaxed_in": "r²SCAN", "starting_structure": "a calculated one from the Open Quantum Materials Database"}, "values": {"sites": {"Ir": {"isomer_shift_mm_per_s": -0.03, "quadrupole_splitting_mm_per_s": 2.6, "Vzz_1e21_V_per_m2": 16.7, "asymmetry": 0.19, "Vzz_axis": "along b"}}}, "ground_state": {"method": "r²SCAN", "program": "dft", "energy_above_hull_meV_per_atom": 31, "magnetic_order": "none"}, "notes_on_the_results": {"notes": ["The parameters are for atoms at rest. Velocities are for the γ ray of 73 keV. The splitting has the sign of eQVzz, for the ground level's tabulated quadrupole moment Q of +751 mb (Stone, IAEA, INDC(NDS)-0833, 2021).", "By Löwdin's projections in the DFT code, Ir's d orbitals hold 7.82 electrons, and dxy + dx²−y² − (dxz + dyz)/2 − dz² is −0.19, with z along the axis of Vzz. These counts move charge from anions to cations, so they compare only between sites with like neighbours, and to about 0.03 electron. A positive imbalance makes Vzz more positive, but uneven p orbitals, which aren't counted, often outweigh it.", "The isomer shift is against Ir metal, from the density at the nucleus by a straight line that is fitted to the measured shifts of 7 sites. So few sites make the known error itself unsure, and five of them are complex ions, which we calculated in salts of our own choice.", "The remaining notes are on the crystal's structure and ground state.", "Another structure of this formula, one from OQMD in space group Fmmm too but with its atoms arranged differently, lies 29 meV per atom below the crystal."]}, "run_times": {"this_property": ["r²SCAN single point with electric field gradients (11 atoms, 1,372 k-points): 1.9 min on 4 vCPUs (Intel Xeon).", "r²SCAN single point with electric field gradients on a coarser k-mesh as a check (11 atoms, 640 k-points): 49 s on 4 vCPUs (Intel Xeon).", "r²SCAN single point (11 atoms, 640 k-points): 15 s on 16 vCPUs (AMD EPYC).", "Together these used 15 vCPU-minutes."]}}